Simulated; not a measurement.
{"formula": "Mg2Pt3Si5", "space_group": "Cmc2_1", "property": "optical response and colour of a metal", "method": {"name": "r²SCAN", "program": "dft", "known_error": "In our tests on 21 metals, its reflectance near 633 nm missed the measured one by 4 percentage points in the median, but by 19 to 28 in copper, TiN and AuAl₂, and in an earlier test by 38 in VN."}, "notes": ["The spectrum is that of independent particles, without local fields or spin–orbit coupling. The free electrons' damping isn't calculated, but taken as 0.1 eV. The transitions between bands are smeared by 0.1 eV, and their lifetimes, which would smooth peaks and dips, are left out.", "A reflectance is a flat surface's at normal incidence, and the colour is that of its mirror reflection in daylight. They and ε are means over polarisations. The film is free-standing and has that mean ε, and the sunlight is AM1.5G. The sphere is far smaller than the wavelength, and a value for a range is a mean over photon energy.", "The lowest plasmon is taken as the first energy at which ε₁ rises through zero with an ε₂ under 2, or under 5 if that zero is sharp. The strongest peak of energy loss can lie far higher. Over 8 eV ε₁ often grazes zero, so the plasmon can be many eV wide, and another zero could have counted. Its energy hasn't been tested against measurement."], "structure": {"cell": {"a": 3.937, "b": 23.269, "c": 6.855}, "sites": [["Mg", "4a", 0, 0.0218, 0], ["Mg", "4a", 0, 0.3258, 0.0586], ["Pt", "4a", 0, 0.1089, 0.7526], ["Pt", "4a", 0, 0.2746, 0.5604], ["Pt", "4a", 0, 0.446, 0.7876], ["Si", "4a", 0, 0.1044, 0.3907], ["Si", "4a", 0, 0.2076, 0.2732], ["Si", "4a", 0, 0.2082, 0.8497], ["Si", "4a", 0, 0.3824, 0.4871], ["Si", "4a", 0, 0.4532, 0.161]], "relaxed_in": "r²SCAN", "starting_structure": "a calculated one from the Alexandria database"}, "values": {"unscreened_plasma_energy_of_free_electrons_eV": 3.67, "least_unscreened_plasma_energy_over_polarisations_eV": 2.14, "polarisation_of_plasmon_and_onset": "along a", "lowest_plasmon_eV": 19.53, "interband_onset_eV": null, "reflectance_percent": {"450 nm": 47, "550 nm": 48, "633 nm": 49, "650 nm": 50}, "permittivity_at_633_nm": {"ε1": 2.9, "ε2": 18}, "interband_ε2": {"0.5 eV": 59, "0.75 eV": 44, "1 eV": 34, "1.25 eV": 28, "1.5 eV": 23, "2 eV": 18, "3 eV": 15, "5 eV": 8.9}, "colour_CIELAB": {"L*": 75, "a*": 1, "b*": 1, "C*": 2}, "sunlight_absorbed_by_an_opaque_piece_percent": 44, "daylight_through_a_10_nm_film_percent": 27, "width_of_hyperbolic_range_eV": 0.0, "absorption_of_a_small_sphere_in_water_um2_per_um3": {"400 to 700 nm": 14, "700 to 1350 nm": 5.7}, "mean_interband_ε2_from_800_to_2500_nm": 36}, "ground_state": {"method": "r²SCAN", "program": "dft", "energy_above_hull_meV_per_atom": 112, "magnetic_order": "none"}, "notes_on_the_results": {"notes": ["The free electrons' plasma energy is 3.67 eV (5.0 along a, 2.1 along b and 3.2 along c). The plasmon is given for light polarised along a, where the crystal conducts best. That polarisation's ε₁ first rises through zero at 1.96 eV, but with an ε₂ of 14 that is too damped to count as a plasmon. The lowest zero that is sharp, or has little loss, is the plasmon at 19.53 eV.", "For light polarised along a, the ε₂ of the transitions between bands is already over 1 at 0.3 eV, the lowest energy that is looked at, so no onset is given. A clear window, in which it stays under 1 just above the plasmon, is looked for only where the plasmon lies under 5 eV.", "At 633 nm, depending on the polarisation, it reflects 48% along a, 52% along b and 48% along c, a contrast of 4 points.", "The absorption of a small sphere of it in water has no strong, clear peak between 0.5 and 5 eV, but rises to 55 μm² per μm³ by 5 eV. The sphere's plasmon needs ε₁ near −3.5 and a small ε₂.", "From 0.50 eV to 1.96 eV, ε₁ is negative for one polarisation and positive for another, and that is the widest of several such stretches. But to count as hyperbolic it has to be larger in size than ε₂ in both, and no such range is 0.05 eV wide. Within that stretch it comes nearest at 1.40 eV, where ε is −7.4 + 20i along a, 5.4 + 25i along b and −6.6 + 31i along c."]}, "run_times": {"this_property": ["r²SCAN single point with independent-particle optics (20 atoms, 288 k-points, 221 bands, k·p interpolation between the k-points): 2.5 min on 16 vCPUs (Intel Xeon)."]}}